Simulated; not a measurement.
{"formula": "TaCl4", "space_group": "C2/m", "property": "relaxed structure and ground state", "method": {"name": "SCAN", "program": "VASP 6.6.1", "in_general": "The crystal is relaxed with density functional theory in VASP, a plane-wave PAW code, using SCAN, a meta-GGA functional, with spin. DFT starts from a learned potential's guess (PET-MAD or PET-OMat) where that lies near the starting structure, and from the starting structure too where the guess goes far. A few collinear magnetic orders are tried wherever a moment survives, and the relaxation keeps the starting symmetry unless such an order lowers it. All this is at 0 K, for perfectly ordered crystals, without zero-point energy, spin–orbit coupling, a Hubbard U or long-range dispersion forces. VASP gives the energies, forces and stresses, and our own optimiser moves the atoms and the cell, with the stress corrected for the finite cutoff."}, "values": {"volume_Å3_per_atom": 25.45, "density_g_per_cm3": 4.21, "formation_energy_eV_per_atom": -1.533, "band_gap_eV": 1.37, "least_direct_gap_eV": 1.39, "magnetic_order": "none"}, "structure": {"cell": {"a": 12.103, "b": 6.756, "c": 8.365, "beta": 131.91}, "sites": [["Ta", "4g", 0, 0.2182, 0], ["Cl", "4i", 0.2107, 0, 0.178], ["Cl", "4i", 0.3172, 0, 0.8459], ["Cl", "8j", 0.0292, 0.245, 0.3001]], "relaxed_in": "SCAN", "starting_structure": "a measured one from the Crystallography Open Database", "before_relaxation": {"space_group": "C2/m", "cell": {"a": 11.898, "b": 6.775, "c": 8.145, "beta": 131.53}, "sites": [["Ta", "4g", 0, 0.2203, 0], ["Cl", "4i", 0.2129, 0, 0.1855], ["Cl", "4i", 0.3129, 0, 0.8363], ["Cl", "8j", 0.023, 0.2438, 0.3017]]}}, "measured": ["Measured at an unlisted temperature: a = 11.898 Å, b = 6.775 Å, c = 8.145 Å and β = 131.53° (Zeitschrift für Kristallographie 211, 818, 1996; COD 8103875). The relaxed volume is 3.6% larger. In the measured cell, the relaxed fractional coordinates put every atom within 0.09 Å of its measured place."], "notes_on_the_results": {"notes": ["Relaxed TaCl₄: space group C2/m, 10 atoms in the primitive cell, 25.45 Å³ per atom, 4.21 g/cm³", "Neighbours: Ta has 6 Cl (2 at 2.30, 2 at 2.41 and 2 at 2.52 Å) and 1 Ta at 2.95 Å [TaCl₆ octahedron, angles 82 to 105°]. Cl1 has 2 Ta at 2.41 Å (75° apart). Cl2 has 2 Ta at 2.52 Å (98° apart). Cl3 has 1 Ta at 2.30 Å.", "The strongest bonds, judged by their lengths, form chains, and the shortest contact between those is Cl–Cl at 3.68 Å.", "Formation energy: −1.533 eV per atom, from bcc Ta (space group Im-3m) and Cl₂ molecules.", "Magnetism: no moments survive from a start with parallel spins.", "Band gap (SCAN): 1.37 eV, indirect, from a point near k = (0.5, 0.17, −0.67) to Γ. The least direct gap is 1.39 eV, at Γ. Here k is in the reciprocal axes of the conventional cell."]}, "run_times": {"this_calculation": ["VASP, SCAN single point (10 atoms, 24 k-points, spin-polarised, light settings): 2.9 min on 4 vCPUs (AMD EPYC).", "The learned potential PET-OMat, finite-difference Hessian to precondition DFT's relaxation, 2 runs (10 atoms): 7 to 8 s each on 4 vCPUs (AMD EPYC).", "VASP, SCAN relaxation, 2 runs (10 atoms): 3.7 min (100 k-points, 3 steps) and 7.4 min (24 k-points, 9 steps) on 16 vCPUs (AMD EPYC).", "VASP, SCAN single point with band energies (10 atoms, 45 k-points, bands at 89 k-points): 7.7 min on 16 vCPUs (AMD EPYC).", "Together these used 5.2 vCPU-hours."]}}